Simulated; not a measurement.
{"formula": "Sr7CaIr2O12", "space_group": "R32", "property": "magnetic ordering temperature, exchange couplings and magnons", "method": {"name": "r²SCAN fit to collinear orders' energies, with a classical Monte Carlo", "program": "The DFT code and UppASD 6.0.2", "known_error": "On insulators in our tests, it came within a quarter of the measured ordering temperature for 8 of 17, and was mostly too high."}, "notes": ["These values belong to the calculated collinear order, which may well not be the real one, and another order would have others.", "The couplings are from the energies of collinear orders, with the relaxed crystal held. 12 runs were made, in cells of up to 44 atoms. The k-meshes have 27 to 54 points. The order's distortion, which is averaged out of the structure, is left out of these runs too. It lowers the calculated order, so the model can understate that order's stability and its ordering temperature.", "The Curie–Weiss temperature is much rougher than an ordering temperature, and can have the wrong sign where couplings compete.", "With the same couplings, quantum spins S would have mean-field and Curie–Weiss temperatures (S + 1)/S times as large as these classical ones.", "The values leave out spin–orbit coupling.", "The remaining notes are on the crystal's structure and ground state.", "The ground state's two gaps alone don't show whether spin–orbit coupling has inverted the bands.", "The magnetic orders were compared without spin–orbit coupling, which is strong on Ir, and can change which is lowest.", "r²SCAN can choose the wrong magnetic order, or give one to a crystal that really has none."], "caution": "Some of these results are doubtful; see the notes after them.", "structure": {"cell": {"a": 9.754, "c": 11.656}, "sites": [["Sr", "3a", 0, 0, 0], ["Sr", "9d", 0.3655, 0, 0], ["Sr", "9e", 0.6366, 0, 0.5], ["Ca", "3b", 0, 0, 0.5], ["Ir", "6c", 0, 0, 0.2536], ["O", "18f", 0.0251, 0.8442, 0.6434], ["O", "18f", 0.0255, 0.1833, 0.152]], "relaxed_in": "r²SCAN", "starting_structure": "a calculated one from the Materials Project"}, "values": {"curie_temperature_K": null}, "ground_state": {"method": "r²SCAN", "program": "dft", "energy_above_hull_meV_per_atom": 2, "magnetic_order": "ferromagnetic"}, "notes_on_the_results": {"notes": ["The fit is too poor for any of the figures below to be given as a value. Such a misfit comes from couplings of more than two spins, from orbitals that are filled differently in different orders, or from longer couplings than could be fitted.", "They are fitted to E = −Σ J e·e over pairs of unit vectors, so a positive J favours parallel spins. There are 5 couplings, out to 6.8 Å, which take in those of longer bonds. Of the couplings, 3 are too small to tell from none, and taken as none. The fit misses the energies by 7.8 meV per spin, where those energies span 47 meV per spin. The spins are Ir 1.0 μB, by the orders' net moments.", "The chief couplings in meV, each with the first atom's number of such neighbours: Ir–Ir +5.13 (3 at 5.93 Å), +6.24 (3 at 5.98 Å).", "All of one atom's couplings add up to: Ir +34.1 meV.", "In the model this order is stable against every small turn, so no spiral, canting or other order lies lower.", "In a classical Monte Carlo (UppASD) it orders at 96 K, against 132 K in mean field. The Curie–Weiss temperature is +132 K.", "Magnons, by UppASD's linear spin-wave theory without anisotropy: their band is 136 meV wide, and the stiffness D of ħω = Dq² is 334 meV Å², the geometric mean of three principal values that run from 130 to 540. That is an exchange stiffness A of 0.84 pJ/m.", "The remaining notes are on the crystal's structure and ground state.", "A distortion to a lower symmetry strains the crystal by up to 0.8% and shifts atoms by up to 0.04 Å, which is averaged out in the structure that is given.", "Without a U, the gap in r²SCAN of a compound with moments on an open d shell can be several times too narrow."]}, "run_times": {"this_property": ["r²SCAN single point, 11 runs (spin-polarised): from 13 s (22 atoms, 54 k-points) to 2.5 min (44 atoms, 30 k-points) on 16 vCPUs, summing to 8.7 min.", "r²SCAN single point (22 atoms, 54 k-points, spin-polarised): 46 s on 4 vCPUs (AMD EPYC).", "UppASD, classical Heisenberg Monte Carlo temperature scan with the model's ground state and spin waves (2 spins and 6 couplings per cell, supercells of some thousands of spins): 21 s on 16 vCPUs (Intel Xeon).", "Together these used 2.5 vCPU-hours."]}}